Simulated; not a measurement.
{"formula": "CrP4O12", "space_group": "C2/c", "property": "plasma frequency and Fermi velocity", "method": {"name": "r²SCAN+U (U = 1 eV on Cr)", "program": "The DFT code and BoltzTraP2 26.3.1", "known_error": "In our tests on 28 metals, its plasma frequencies missed the measured ones by 13% in the median and were mostly too high, most of all in the magnets Fe and FeSn, at 1.7 and 2.6 times the measured."}, "notes": ["BoltzTraP2 interpolated the bands from 2991 irreducible k-points. The sums over the Fermi surface are at 300 K, without spin–orbit coupling. The plasma frequency is Drude's, unscreened. All electrons are taken to have one mean free path λ, which isn't calculated. Correlations that make electrons heavier are left out.", "These figures depend on the U, and this method can leave a real Mott insulator metallic.", "These are the figures of the magnetic order that is given, and can change much with that order.", "The remaining notes are on the crystal's structure and ground state.", "r²SCAN+U can choose the wrong magnetic order, or give one to a crystal that really has none."], "caution": "Some of these results are doubtful; see the notes after them.", "structure": {"cell": {"a": 11.82, "b": 8.126, "c": 9.694, "beta": 116.82}, "sites": [["Cr", "4c", 0.25, 0.25, 0], ["P", "8f", 0.0011, 0.2394, 0.4702], ["P", "8f", 0.1848, 0.0129, 0.6943], ["O", "8f", 0.0118, 0.3898, 0.3947], ["O", "8f", 0.0591, 0.0902, 0.1524], ["O", "8f", 0.0732, 0.2419, 0.9353], ["O", "8f", 0.1381, 0.1651, 0.5787], ["O", "8f", 0.225, 0.4117, 0.8395], ["O", "8f", 0.233, 0.0725, 0.8563]], "relaxed_in": "r²SCAN+U (U = 1 eV on Cr)", "starting_structure": "a calculated one from the Materials Project"}, "values": {"plasma_frequency_eV": 0.42, "rms_fermi_velocity_1e5_m_per_s": 1.28, "resistivity_times_mean_free_path_1e-16_ohm_m2": 395, "lowest_plasma_frequency_eV": 0.12, "highest_plasma_frequency_eV": 0.7, "resistivity_times_mean_free_path_along_best_axis_1e-16_ohm_m2": 149, "resistivity_times_mean_free_path_along_worst_axis_1e-16_ohm_m2": null, "spin_polarisation_of_current_percent": 100}, "ground_state": {"method": "r²SCAN+U", "program": "dft", "energy_above_hull_meV_per_atom": 82, "magnetic_order": "ferromagnetic", "kind_of_order_is_decided_in_this_method": false}, "notes_on_the_results": {"notes": ["The plasma frequency is 0.70 eV at 4° from [10−1], 0.16 along b and 0.12 at 17° from [101], with a root mean square of 0.42.", "The resistivity times λ is 149 × 10⁻¹⁶ Ω m² at 4° from [10−1], 1800 along b and 2900 at 17° from [101], with a harmonic mean of 395. A product of over 999 isn't given as a value, since it is only rough, and the k-mesh's noise can make it far too low.", "The mean plasma frequency is 0.42 eV for the majority spin and 0.00 eV for the minority spin, which add in squares. In these sums the two spins have 0.05 and 0.00 states per eV and atom. With one relaxation time, the current's spin polarisation is 100%, in favour of the majority spin.", "A plasma frequency under 0.2 eV may be mostly the k-mesh's noise.", "In this method it has few carriers, whose number rests on a slight overlap of the bands, so these figures are only rough.", "The remaining notes are on the crystal's structure and ground state.", "Started from a learned potential's guess instead, DFT relaxes the crystal into another form, with space group C2/c and 12.17 Å³ per atom, which is 7 meV per atom lower, and which the energy above the hull doesn't count.", "The crystal comes out as a metal with its U, which suits insulators: a U favours moments, and an order of charges or orbitals that would open a gap can be missed."]}, "run_times": {"this_property": ["r²SCAN+U single point with band energies, 18 runs (34 atoms, 240 k-points, spin-polarised): from 47 s (bands at 140 k-points) to 3.4 min (bands at 374 k-points) on 16 vCPUs, summing to 28 min.", "BoltzTraP2, band interpolation and Boltzmann transport, 5 runs (34 atoms, 4 bands): from 2 s (60 irreducible k-points) to 46 s (2,991 irreducible k-points) on 4 vCPUs (AMD EPYC), summing to 58 s.", "Together these used 7.6 vCPU-hours."]}}